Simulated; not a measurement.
{"formula": "Ca2Pt2Sb", "space_group": "C2/c", "property": "optical response and colour of a metal", "method": {"name": "r²SCAN", "program": "dft", "known_error": "In our tests on 21 metals, its reflectance near 633 nm missed the measured one by 4 percentage points in the median, but by 19 to 28 in copper, TiN and AuAl₂, and in an earlier test by 38 in VN."}, "notes": ["The spectrum is that of independent particles, without local fields or spin–orbit coupling. The free electrons' damping isn't calculated, but taken as 0.1 eV. The transitions between bands are smeared by 0.1 eV, and their lifetimes, which would smooth peaks and dips, are left out.", "A reflectance is a flat surface's at normal incidence, and the colour is that of its mirror reflection in daylight. They and ε are means over polarisations. The film is free-standing and has that mean ε, and the sunlight is AM1.5G. The sphere is far smaller than the wavelength, and a value for a range is a mean over photon energy.", "The lowest plasmon is taken as the first energy at which ε₁ rises through zero with an ε₂ under 2, or under 5 if that zero is sharp. The strongest peak of energy loss can lie far higher. Over 8 eV ε₁ often grazes zero, so the plasmon can be many eV wide, and another zero could have counted. Its energy hasn't been tested against measurement."], "values": {"unscreened_plasma_energy_of_free_electrons_eV": 3.06, "least_unscreened_plasma_energy_over_polarisations_eV": 1.91, "polarisation_of_plasmon_and_onset": "in the direction in which the crystal conducts best", "lowest_plasmon_eV": 11.95, "interband_onset_eV": null, "reflectance_percent": {"450 nm": 44, "550 nm": 45, "633 nm": 45, "650 nm": 44}, "permittivity_at_633_nm": {"ε1": 4.5, "ε2": 15}, "interband_ε2": {"0.5 eV": 30, "0.75 eV": 18, "1 eV": 21, "1.25 eV": 18, "1.5 eV": 13, "2 eV": 15, "3 eV": 11, "5 eV": 7.5}, "colour_CIELAB": {"L*": 73, "a*": -1, "b*": 1, "C*": 1}, "sunlight_absorbed_by_an_opaque_piece_percent": 51, "daylight_through_a_10_nm_film_percent": 31, "width_of_hyperbolic_range_eV": 0.09, "absorption_of_a_small_sphere_in_water_um2_per_um3": {"400 to 700 nm": 18, "700 to 1350 nm": 6.6}, "mean_interband_ε2_from_800_to_2500_nm": 18}, "structure": {"cell": {"a": 9.897, "b": 5.629, "c": 8.241, "beta": 103.73}, "sites": [["Ca", "8f", 0.1509, 0.1448, 0.1528], ["Pt", "8f", 0.1334, 0.3731, 0.4909], ["Sb", "4e", 0, 0.6676, 0.25]], "relaxed_in": "r²SCAN", "starting_structure": "a calculated one, made by putting other elements into a structure from the Materials Project or the Crystallography Open Database and relaxing it with the learned potential PET-OMat"}, "ground_state": {"method": "r²SCAN", "program": "dft", "energy_above_hull_meV_per_atom": 22, "magnetic_order": "none"}, "notes_on_the_results": {"notes": ["The free electrons' plasma energy is 3.06 eV (4.2 nearly perpendicular to the ab plane, 2.6 along b and 1.9 at 4° from a). The plasmon is given for light polarised in the direction in which the crystal conducts best. That polarisation's ε₁ first rises through zero at 3.08 eV, but with an ε₂ of 6.2 that is too damped to count as a plasmon. The lowest zero that is sharp, or has little loss, is the plasmon at 11.95 eV.", "Up to 8 eV, the mean ε₂ of the transitions between bands has a local peak of 9.7 at 4.4 eV. For light polarised in the direction in which the crystal conducts best, the ε₂ of the transitions between bands is already over 1 at 0.3 eV, the lowest energy that is looked at, so no onset is given. A clear window, in which it stays under 1 just above the plasmon, is looked for only where the plasmon lies under 5 eV.", "At 633 nm, by axis, ε is −1.7 + 14i perpendicular to the ab plane, 5.9 + 12i along b and 9.3 + 19i along a. Depending on the polarisation, the reflectance runs from 39 to 50%, a contrast of 11 points.", "The absorption of a small sphere of it in water has no strong, clear peak between 0.5 and 5 eV, but rises to 65 μm² per μm³ by 5 eV. The sphere's plasmon needs ε₁ near −3.5 and a small ε₂.", "From 0.68 eV to 0.77 eV the crystal is hyperbolic: ε₁ is negative for one polarisation and positive for another, and in both larger in size than ε₂. The loss matters least at 0.73 eV, where ε is −37 + 30i along c and 14 + 11i perpendicular to the bc plane. Its lower end is set by the positive ε₁, and just beyond it ε is 10 + 11i perpendicular to the bc plane. Its upper end is set by the negative ε₁, and just beyond it ε is −29 + 30i at 3° from c."]}, "run_times": {"this_property": ["r²SCAN single point with independent-particle optics (10 atoms, 300 k-points, 176 bands, k·p interpolation between the k-points): 79 s on 16 vCPUs (AMD EPYC)."]}}